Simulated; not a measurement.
{"material": "amorphous Hf₄₇Ti₂₉Lu₂₄ oxide", "nominal_atomic_percent": {"Hf": 16.32, "Lu": 8.33, "O": 65.28, "Ti": 10.07}, "how_its_cells_were_made": "The learned potential PET-MAD-S 1.6 cooled 6 melts of about 98 atoms (starting temperature 4400 to 4500 K) at 97 to 98 K/ps, with its pressure corrected to DFT's, to 45% of their starting temperature, and then to 300 K in a few ps. VASP, in r²SCAN+rVV10 without spin, then relaxed each glass's atoms and volume at 0 K. Springs kept the hot anions from pairing. So fast a quench leaves more disorder than a real glass has, and the composition may really crystallise or unmix.", "cell": "Number 4 of 5. One cell's values scatter about the glass's.", "atoms_in_the_cell": {"Hf": 16, "Lu": 8, "O": 64, "Ti": 10}, "structure": {"method": "A learned potential's quench, last relaxed in r²SCAN+rVV10 by our DFT code.", "cubic_cell_side_angstrom": 10.692, "positions_angstrom": {"Hf": [[1.94, 7.96, 10.35], [9.2, 7.12, 7.77], [4.56, 2.87, 6.07], [6.06, 2.13, 9.41], [7.53, 2.87, 4.72], [3.79, 5.24, 9.09], [8.31, 4.93, 2.2], [4.17, 10.47, 1.45], [1.48, 2.74, 8.09], [7.81, 10.6, 1.57], [5.01, 10.53, 7.25], [1.92, 1.31, 5.1], [2.26, 4.07, 3.16], [8.66, 3.94, 8.12], [3.03, 2.72, 0.3], [9.41, 7.92, 0.14]], "Lu": [[8.42, 9.77, 5.5], [5.71, 8.66, 9.84], [0.36, 9.86, 7.76], [6.2, 6.21, 5.97], [3.3, 7.73, 4.0], [0.07, 7.17, 4.79], [6.11, 2.64, 1.75], [0.72, 0.34, 0.09]], "O": [[4.99, 1.8, 7.73], [1.33, 10.47, 4.06], [8.84, 10.0, 10.54], [9.74, 8.96, 3.95], [9.35, 5.6, 9.27], [1.34, 7.91, 3.17], [4.74, 1.41, 0.25], [2.58, 6.9, 8.75], [7.63, 7.68, 5.21], [0.51, 8.98, 0.93], [4.11, 3.63, 1.98], [1.71, 9.66, 9.39], [5.26, 1.0, 2.78], [8.73, 3.59, 6.16], [0.49, 6.44, 0.3], [9.23, 1.12, 4.86], [6.13, 6.85, 2.84], [10.47, 3.48, 8.9], [8.71, 9.99, 7.63], [4.29, 8.88, 8.09], [0.78, 3.04, 6.13], [7.87, 2.01, 8.25], [10.28, 0.81, 9.0], [9.33, 3.66, 3.72], [7.91, 1.75, 2.75], [0.91, 5.16, 4.2], [8.96, 6.39, 3.38], [7.36, 1.5, 0.21], [10.15, 5.7, 6.44], [6.08, 9.77, 0.92], [9.61, 4.03, 0.94], [8.22, 6.37, 0.76], [2.09, 7.63, 5.87], [4.46, 5.9, 7.28], [2.46, 0.89, 1.37], [1.54, 0.84, 6.99], [7.8, 7.76, 9.39], [3.66, 8.8, 0.38], [3.69, 5.95, 0.54], [6.28, 10.6, 8.88], [4.2, 9.53, 3.31], [5.55, 6.47, 9.64], [2.09, 1.64, 9.62], [4.59, 3.56, 9.87], [6.79, 4.06, 3.31], [3.58, 5.72, 3.31], [6.05, 1.64, 5.09], [10.47, 8.06, 9.04], [6.29, 9.98, 5.96], [0.89, 2.41, 3.6], [4.68, 7.75, 5.62], [7.06, 4.02, 9.35], [10.08, 0.42, 2.02], [2.03, 4.25, 9.65], [6.43, 4.78, 0.99], [7.1, 9.82, 3.55], [7.56, 5.85, 7.58], [8.48, 8.63, 1.83], [1.52, 3.78, 1.32], [3.2, 2.91, 4.58], [6.06, 4.08, 5.8], [10.08, 8.39, 6.42], [3.86, 0.53, 5.6], [3.17, 3.64, 7.4]], "Ti": [[10.41, 4.21, 5.32], [7.21, 5.82, 9.93], [3.49, 7.48, 7.04], [5.46, 10.6, 4.24], [8.48, 0.39, 9.01], [0.22, 4.68, 10.55], [4.8, 5.48, 1.83], [9.84, 1.78, 3.3], [0.38, 9.45, 2.87], [7.6, 7.78, 3.32]]}}, "density": {"method": "The volume that VASP's r²SCAN+rVV10 gave after the learned potential's quench.", "known_error": "It was 4% from the measured density (root mean square) in 45 oxide glasses and dense films.", "g_per_cm3": 7.82}, "thermal_conductivity": {"method": "Calculated by the harmonic theory of Allen and Feldman, in r²SCAN+rVV10 without spin, by our plane-wave PAW DFT code. That relaxed the cell's atoms again at its volume, to 0.003 eV/Å, and found its force constants by perturbation theory, at 500 eV and Γ. They were interpolated to 4×4×4 wavevectors, with the long-ranged forces of the Born charges. A mode's diffusivity sums its couplings to the others by the heat flux, and we gave that sum's delta function a Gaussian's standard deviation of 1.2 meV, which is four spacings of the lower half of the modes. The modes have Bose–Einstein statistics, and the structure is frozen at every temperature. Anharmonicity, the long free paths of sound waves, any electrons' heat and a film's interfaces are left out.", "known_error": "It usually reads low, and it failed its check on films. For about 55 bulk oxide glasses at room temperature, it gave a median 0.8 of the measured value, and 0.65 to 1.1 for eight in ten. About a quarter of those were measured as diffusivities, which we multiplied by our own heat capacities. For 19 oxide and nitride films the median was 0.8 too, but that range was 0.5 to 1.6, and it predicted the changes between one laboratory's films no better than assuming none. In–Zn and In–Ga–Zn oxides read 0.45 to 0.75, and no oxide of Hf or Zr could be checked. Other temperatures are nearly unchecked, and the cold values can be much lower still, as Si₃N₄'s was at 100 K.", "at_300_k_w_per_m_k": 0.805, "along_x_y_and_z_at_300_k_w_per_m_k": [0.777, 0.836, 0.802], "by_temperature_w_per_m_k": {"100 K": 0.392, "150 K": 0.54, "200 K": 0.656, "250 K": 0.742, "300 K": 0.805, "400 K": 0.885, "500 K": 0.93, "600 K": 0.958}}, "dielectric_response": {"method": "Perturbation theory in r²SCAN+rVV10 by our DFT code, on a shifted 2×2×2 mesh, with the ions' part from the harmonic modes at Γ. One soft mode can dominate that part in a cell.", "known_error": "These weren't themselves checked against measurements. In 356 oxide cells both constants were a median 2% above those of a method in VASP, whose static constant erred by about 25% against measured oxides. That one was 1.6 to 1.8 times too high for five of nine films with much La or Zr, and only 0.4 to 0.6 of the four highest measured constants, those of Nb₂O₅, SrTa₂O₆, LaLuO₃ and a bismuth borate.", "electronic_dielectric_constant": 4.48, "static_dielectric_constant": 18.9, "mean_born_charges_e": {"Hf": 5.0, "Lu": 3.81, "O": -2.45, "Ti": 4.64}}, "notes_on_the_results": {"remarks": ["One melt gave no relaxation. The relaxation stalled."]}, "run_times": ["r²SCAN+rVV10 relaxation, perturbation theory with a field and Allen–Feldman sums in our DFT code (98 atoms): 750 s on 16 vCPUs (AMD EPYC)."]}